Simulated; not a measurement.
{"material": "amorphous C₉₁H₉ at 2.375 g/cm³", "nominal_atomic_percent": {"C": 91.0, "H": 9.0}, "how_its_cells_were_made": "Learned potentials (NEPs) cooled 6 melts of about 110 atoms (starting temperature 4000 K) at 140 to 560 K/ps, at the stated density. Of several coolings of each, the amorphous one of lowest energy was annealed by the learned potential PET-MAD. The amorphous ones were 4 from NEP89. VASP, in r²SCAN+rVV10 without spin, then relaxed each glass's atoms at 0 K. Springs hindered gas molecules from forming while it was hot. The density is an input. So fast a quench leaves far more dangling bonds than a real film has, and the composition may really crystallise or unmix.", "cell": "Number 2 of 4. One cell's values scatter about the glass's.", "atoms_in_the_cell": {"C": 100, "H": 10}, "structure": {"method": "A learned potential's quench, last relaxed in r²SCAN+rVV10 by our DFT code.", "cubic_cell_side_angstrom": 9.461, "positions_angstrom": {"C": [[1.8, 3.37, 1.69], [1.67, 1.15, 1.1], [6.04, 0.19, 6.13], [0.81, 8.14, 0.41], [1.99, 6.87, 3.65], [0.8, 2.55, 0.83], [4.15, 3.62, 5.24], [1.76, 8.69, 7.04], [9.01, 1.62, 6.93], [1.23, 0.84, 2.5], [3.19, 7.19, 3.01], [0.72, 2.95, 8.85], [1.22, 4.32, 3.86], [4.34, 2.79, 2.92], [7.12, 4.31, 6.63], [7.71, 5.29, 7.53], [6.73, 0.07, 8.8], [0.96, 5.21, 7.6], [5.37, 2.03, 0.54], [1.49, 3.01, 5.97], [7.1, 3.75, 3.94], [3.93, 3.25, 6.67], [8.03, 6.38, 3.53], [5.02, 3.05, 7.62], [7.99, 6.63, 7.17], [4.78, 8.69, 6.02], [1.01, 5.32, 6.17], [0.39, 2.04, 5.85], [0.31, 4.48, 8.76], [4.31, 4.97, 4.89], [5.36, 9.22, 1.32], [4.55, 2.61, 8.89], [5.94, 6.8, 2.2], [1.64, 6.43, 8.11], [4.61, 7.57, 4.97], [4.14, 8.04, 3.77], [7.43, 2.42, 3.57], [3.89, 0.98, 4.47], [3.53, 6.64, 1.8], [7.49, 8.38, 1.34], [7.9, 8.21, 5.02], [6.48, 3.29, 7.52], [2.44, 9.13, 8.32], [7.75, 8.77, 0.03], [4.83, 6.31, 1.42], [1.74, 7.48, 4.94], [6.8, 2.68, 0.88], [8.0, 0.64, 2.78], [7.56, 0.18, 5.34], [8.97, 8.18, 8.99], [7.79, 6.95, 5.79], [8.1, 1.16, 4.2], [0.07, 1.61, 4.56], [6.9, 4.08, 1.43], [8.16, 4.49, 8.78], [4.34, 7.94, 7.24], [4.03, 6.61, 6.95], [3.19, 2.57, 9.2], [2.87, 2.22, 1.13], [6.78, 5.96, 2.85], [4.15, 0.03, 3.46], [7.29, 4.55, 5.21], [3.12, 6.05, 7.96], [6.16, 8.1, 1.67], [7.78, 4.89, 0.72], [5.76, 0.57, 0.24], [1.38, 3.17, 3.1], [9.16, 5.84, 2.68], [6.74, 4.52, 2.79], [4.48, 0.45, 2.18], [1.71, 4.96, 1.54], [8.1, 7.86, 3.71], [6.88, 0.35, 7.39], [4.37, 6.24, 5.59], [3.53, 0.21, 5.71], [1.18, 5.61, 3.02], [2.54, 3.01, 6.98], [8.02, 0.68, 6.67], [7.42, 1.86, 2.24], [8.11, 8.73, 2.58], [2.27, 8.74, 5.76], [7.53, 3.05, 8.67], [3.56, 5.66, 9.18], [4.11, 2.46, 4.24], [3.69, 8.6, 8.39], [0.61, 5.37, 0.56], [1.2, 4.24, 5.28], [1.08, 6.73, 5.9], [7.72, 5.86, 4.91], [1.4, 6.67, 0.12], [8.87, 5.53, 1.38], [4.31, 1.86, 1.77], [1.69, 9.37, 0.15], [0.96, 7.45, 7.2], [0.98, 1.84, 3.44], [4.88, 5.71, 0.18], [2.15, 2.76, 8.3], [9.01, 7.51, 7.82], [8.95, 2.15, 8.31], [2.63, 6.01, 0.84]], "H": [[4.1, 8.42, 9.37], [1.09, 9.28, 2.81], [5.67, 1.17, 5.83], [8.84, 1.3, 8.97], [4.47, 5.14, 3.83], [5.75, 5.55, 9.03], [4.39, 3.84, 2.64], [0.46, 8.15, 1.44], [3.43, 0.87, 6.56], [9.28, 2.49, 1.28]]}}, "density": {"method": "It's an input.", "g_per_cm3": 2.37}, "pressure": {"method": "The static pressure at that density, in r²SCAN+rVV10 by our DFT code.", "known_error": "It was within 1.5 GPa of VASP's in 19 films. It depends on the quench, and isn't a prediction of a deposited film's stress.", "gpa": -4.5}, "thermal_conductivity": {"method": "Calculated by the harmonic theory of Allen and Feldman, in r²SCAN+rVV10 without spin, by our plane-wave PAW DFT code. That relaxed the cell's atoms again at its volume, to 0.003 eV/Å, and found its force constants by perturbation theory, at 500 eV and the k-point (¼, ¼, ¼). They were interpolated to 4×4×4 wavevectors. The long-ranged forces of the Born charges are left out in this cell, where the filled and empty levels at that k-point, which may be a defect's, lie within 0.5 eV, and the levels there are smeared by 0.05 eV. A mode's diffusivity sums its couplings to the others by the heat flux, and we gave that sum's delta function a Gaussian's standard deviation of 2.6 meV, which is four spacings of the lower half of the modes. The modes have Bose–Einstein statistics, and the structure is frozen at every temperature. Anharmonicity, the long free paths of sound waves, any electrons' heat and a film's interfaces are left out.", "known_error": "It failed its check, and can read far too low. For 17 films of silicon nitride, silicon and carbon at room temperature, it gave a median 0.7 of the measured value, and 0.4 to 1.0 for eight in ten. It told them apart no better than one constant does. Hydrogenated silicon came out at a third of the measured value, and a bulk diamond-like carbon at under a tenth. Three carbon films read 0.8 to 1.5 at room temperature, and 0.4 to 0.9 at 100 K.", "cautions": ["Some of these results are doubtful; see the notes after them."], "at_300_k_w_per_m_k": 1.74, "along_x_y_and_z_at_300_k_w_per_m_k": [1.28, 1.65, 2.29], "by_temperature_w_per_m_k": {"100 K": 0.441, "150 K": 0.801, "200 K": 1.15, "250 K": 1.47, "300 K": 1.74, "400 K": 2.14, "500 K": 2.4, "600 K": 2.58}, "notes_on_the_results": {"cautions": ["In this cell, halving or doubling the Gaussian changes the value at 100 K by 28%."]}}, "notes_on_the_results": {"remarks": ["2 of the 6 melts ended with crystallites or stacked layers, and are left out."]}, "run_times": ["r²SCAN+rVV10 relaxation, perturbation theory and Allen–Feldman sums in our DFT code (110 atoms): 362 s on 16 vCPUs (AMD EPYC)."]}